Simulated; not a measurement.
{"material": "amorphous Sn₆₁Zn₃₉ oxide", "nominal_atomic_percent": {"O": 61.69, "Sn": 23.37, "Zn": 14.94}, "how_its_cells_were_made": "The learned potential PET-MAD-S 1.6 cooled 6 melts of about 100 atoms (starting temperature 3200 to 3500 K) at 70 to 77 K/ps, with its pressure corrected to DFT's, to 45% of their starting temperature, and then to 300 K in a few ps. VASP, in r²SCAN+rVV10 without spin, then relaxed each glass's atoms and volume at 0 K. Springs kept the hot anions from pairing. So fast a quench leaves more disorder than a real glass has, and the composition may really crystallise or unmix.", "cell": "Number 1 of 6. One cell's values scatter about the glass's.", "atoms_in_the_cell": {"O": 61, "Sn": 23, "Zn": 15}, "structure": {"method": "A learned potential's quench, last relaxed in r²SCAN+rVV10 by our DFT code.", "cubic_cell_side_angstrom": 10.669, "positions_angstrom": {"O": [[10.58, 3.26, 2.5], [7.96, 0.35, 8.88], [9.49, 2.79, 8.06], [0.53, 2.67, 10.64], [3.74, 10.16, 10.33], [0.12, 5.41, 0.4], [6.78, 1.62, 1.61], [5.24, 4.14, 2.92], [8.35, 3.22, 10.49], [2.14, 9.14, 4.38], [9.43, 0.66, 0.86], [5.92, 7.02, 6.72], [5.46, 1.79, 10.02], [5.27, 10.03, 7.69], [7.54, 8.96, 3.02], [8.65, 5.63, 6.88], [1.37, 2.23, 6.34], [1.31, 4.45, 8.21], [3.94, 4.8, 8.13], [8.11, 8.57, 6.5], [2.17, 1.68, 8.8], [3.85, 2.04, 1.94], [2.75, 4.48, 1.1], [2.22, 3.32, 3.53], [0.6, 1.19, 4.18], [0.23, 7.63, 5.88], [5.69, 4.66, 0.2], [4.67, 7.22, 0.85], [7.82, 6.8, 1.36], [0.93, 5.11, 5.13], [5.8, 1.75, 4.29], [1.68, 7.56, 0.44], [0.91, 7.33, 8.48], [6.93, 4.02, 8.31], [3.78, 3.83, 5.69], [0.27, 6.7, 2.99], [9.83, 8.52, 0.82], [9.14, 5.62, 9.39], [8.72, 1.29, 3.33], [10.59, 10.44, 6.54], [3.11, 6.85, 6.16], [7.14, 1.75, 6.91], [5.25, 9.96, 2.39], [2.6, 9.85, 7.2], [6.56, 4.45, 5.39], [9.23, 3.64, 5.05], [6.91, 9.46, 0.29], [6.68, 6.6, 9.46], [7.84, 4.26, 2.05], [8.47, 6.58, 4.17], [8.98, 8.23, 9.04], [4.36, 1.78, 7.33], [3.53, 0.84, 4.84], [1.5, 0.74, 1.61], [10.67, 10.34, 9.21], [10.07, 9.28, 3.58], [5.87, 6.82, 3.36], [2.86, 6.55, 3.13], [7.14, 10.43, 5.2], [3.81, 7.5, 8.73], [4.91, 9.19, 5.22]], "Sn": [[8.03, 3.7, 6.61], [7.74, 7.08, 7.84], [1.69, 0.18, 5.47], [10.44, 4.02, 9.42], [8.81, 9.87, 10.28], [1.71, 7.07, 4.68], [7.62, 5.24, 0.03], [8.86, 2.46, 1.71], [1.58, 6.0, 1.66], [9.26, 7.75, 2.64], [10.51, 7.2, 10.09], [2.81, 3.22, 7.45], [5.36, 2.97, 1.13], [3.66, 0.37, 8.59], [5.44, 0.63, 5.99], [7.19, 2.18, 8.99], [1.79, 2.72, 1.63], [4.05, 2.75, 4.03], [6.99, 0.35, 3.26], [4.29, 8.31, 6.94], [0.47, 3.19, 4.59], [6.24, 8.13, 1.68], [7.07, 5.2, 3.64]], "Zn": [[4.42, 5.83, 2.29], [8.07, 10.51, 7.0], [6.72, 8.24, 4.96], [0.13, 1.31, 7.87], [0.66, 9.03, 7.74], [3.32, 8.28, 10.47], [0.84, 0.66, 10.53], [5.43, 0.07, 0.46], [10.53, 0.2, 2.67], [4.86, 5.92, 9.46], [4.99, 5.2, 6.43], [9.88, 5.93, 5.48], [2.33, 6.17, 7.94], [3.8, 9.72, 3.63], [9.68, 9.04, 5.4]]}}, "density": {"method": "The volume that VASP's r²SCAN+rVV10 gave after the learned potential's quench.", "known_error": "It was 4% from the measured density (root mean square) in 45 oxide glasses and dense films.", "g_per_cm3": 6.41}, "thermal_conductivity": {"method": "Calculated by the harmonic theory of Allen and Feldman, in r²SCAN+rVV10 without spin, by our plane-wave PAW DFT code. That relaxed the cell's atoms again at its volume, to 0.003 eV/Å, and found its force constants by perturbation theory, at 500 eV and Γ. They were interpolated to 4×4×4 wavevectors, with the long-ranged forces of the Born charges. A mode's diffusivity sums its couplings to the others by the heat flux, and we gave that sum's delta function a Gaussian's standard deviation of 1 meV, which is four spacings of the lower half of the modes. The modes have Bose–Einstein statistics, and the structure is frozen at every temperature. Anharmonicity, the long free paths of sound waves, any electrons' heat and a film's interfaces are left out.", "known_error": "It usually reads low, and it failed its check on films. For about 55 bulk oxide glasses at room temperature, it gave a median 0.8 of the measured value, and 0.65 to 1.1 for eight in ten. About a quarter of those were measured as diffusivities, which we multiplied by our own heat capacities. For 19 oxide and nitride films the median was 0.8 too, but that range was 0.5 to 1.6, and it predicted the changes between one laboratory's films no better than assuming none. In–Zn and In–Ga–Zn oxides read 0.45 to 0.75, and no oxide of Hf or Zr could be checked. Other temperatures are nearly unchecked, and the cold values can be much lower still, as Si₃N₄'s was at 100 K.", "at_300_k_w_per_m_k": 0.845, "along_x_y_and_z_at_300_k_w_per_m_k": [0.818, 0.896, 0.822], "by_temperature_w_per_m_k": {"100 K": 0.468, "150 K": 0.62, "200 K": 0.724, "250 K": 0.795, "300 K": 0.845, "400 K": 0.906, "500 K": 0.939, "600 K": 0.959}}, "dielectric_response": {"method": "Perturbation theory in r²SCAN+rVV10 by our DFT code, on a shifted 2×2×2 mesh, with the ions' part from the harmonic modes at Γ. One soft mode can dominate that part in a cell.", "known_error": "These weren't themselves checked against measurements. In 356 oxide cells both constants were a median 2% above those of a method in VASP, whose static constant erred by about 25% against measured oxides. That one was 1.6 to 1.8 times too high for five of nine films with much La or Zr, and only 0.4 to 0.6 of the four highest measured constants, those of Nb₂O₅, SrTa₂O₆, LaLuO₃ and a bismuth borate.", "electronic_dielectric_constant": 4.34, "static_dielectric_constant": 16.2, "mean_born_charges_e": {"O": -2.08, "Sn": 4.05, "Zn": 2.23}}, "run_times": ["r²SCAN+rVV10 relaxation, perturbation theory with a field and Allen–Feldman sums in our DFT code (99 atoms): 682 s on 16 vCPUs (AMD EPYC)."]}